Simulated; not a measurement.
{"formula": "Ti9In3O2", "space_group": "C2", "property": "Bader charges", "method": {"name": "r²SCAN, with Bader's analysis of the density", "program": "our DFT code", "known_error": "In our tests on over 100 crystals, our DFT code's and VASP's mean charges of an element differed by 0.01 e in the median, and by about 0.3 e at most, in perchlorates, where our DFT code's match a calculation with all the electrons."}, "notes": ["Sites are numbered by element in the order of the structure's list, and are given only where an element's atoms differ by 0.05 e or more.", "A Bader charge is not an oxidation state: in a salt it's usually smaller, and in an alloy it also counts how the atoms share the space.", "Our own script averages the atoms' charges, and gives any maximum of the density on a bond between two like atoms of a non-metal or metalloid to those atoms.", "Electrons between the atoms, as in an electride, count as an atom's unless the density has a maximum there.", "The remaining notes are on the crystal's structure and ground state.", "The crystal's structure is within 0.1 Å of space group C2/m.", "r²SCAN can give a metal moments that are too large, or that the real one lacks, and can choose the wrong order."], "caution": "The crystal's structure or ground state is in some doubt; see the notes after the results.", "structure": {"cell": {"a": 10.447, "b": 5.799, "c": 7.258, "beta": 92.86}, "sites": [["Ti", "2a", 0, 0, 0], ["Ti", "4c", 0.0794, 0.7409, 0.6572], ["Ti", "4c", 0.0797, 0.2738, 0.6571], ["Ti", "4c", 0.1672, 0.5079, 0.3256], ["Ti", "4c", 0.2491, 0.7551, 0.9998], ["In", "2a", 0, 0.5032, 0], ["In", "4c", 0.1675, 0.0069, 0.3354], ["O", "4c", 0.1606, 0.0064, 0.8284]], "relaxed_in": "r²SCAN", "starting_structure": "a calculated one from the Alexandria database"}, "values": {"mean_charges_e": {"Ti": 0.86, "In": -1.54, "O": -1.55}, "charges_of_unlike_sites_e": {"Ti1": 1.07, "Ti2": 0.74, "Ti3": 0.73, "Ti4": 0.82, "Ti5": 1.03}, "mean_basin_volumes_Å3": {"Ti": 13.1, "In": 27.0, "O": 10.4}}, "ground_state": {"method": "r²SCAN", "program": "our DFT code", "energy_above_hull_meV_per_atom": 37, "magnetic_order": "antiferromagnetic"}, "notes_on_the_results": {"notes": ["The remaining notes are on the crystal's structure and ground state.", "The crystal's relaxation began in space group P-3m1 with 14 atoms in the primitive cell, and didn't keep that symmetry.", "Against the structure on which the magnetic orders were first compared, the lowest one's relaxation strains the crystal by up to 3.9% and shifts atoms by up to 0.13 Å."]}, "run_times": {"this_property": ["Our DFT code, r²SCAN single point with Bader charges (28 atoms, 210 k-points, spin-polarised): 9.0 min on 16 vCPUs (AMD EPYC)."]}}